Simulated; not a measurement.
{"series": "Selective deposition: a layer of each inhibitor on Si(100)-(2×1), with one Cl on each dimer atom", "what_changes": "the inhibitor", "about": "These values are gathered from the members' own records, and the series may have further members that aren't given here. A pair of members is compared in the methods that have both. The methods disagree on it if two put it in opposite orders, each by more than any stated margin, and it's otherwise too close to tell if one is within that margin. Signs are counted likewise. A percentage is null where the mean size is within the margin. Agreement between methods doesn't show that they're right.", "quantities": [{"quantity": "the energy of adding the first molecule, in eV", "methods_and_checks": ["Plane-wave PAW DFT on slabs in the DFT code, with no zero-point terms. Learned potentials proposed the packings, r²SCAN+rVV10 relaxed them, and any other method is a single point on those. Each energy is that of its own equation, and the full layer is by our own criterion. A lower packing may exist. This method's transition states missed our check against measurements: r²SCAN+rVV10 put 18 of 19, mostly of small molecules on silicon and metals, lower against the gas than experiments do, and was off by 0.38 eV on average (76% of their mean size, or 3.7 decades in a rate at 250 °C), and rev-vdW-DF2 by 0.30 eV (59%). A second check judged r²SCAN+rVV10's mean errors by pass marks that we fixed beforehand. Its measurements are mostly of small molecules, and its desorptions mostly of weakly bound ones, near 200 K. The 55 free-energy barriers to desorption from metals were 22% off, mostly too high, which passes, but is no better than guessing one value for all (rev-vdW-DF2 was 30% off, mostly too low, and misses). Without Au and Ag r²SCAN+rVV10's error is 32%, which would miss. The 31 on bare oxides and graphite were 18% off, which passes (rev-vdW-DF2 was 29% off, and misses). The 20 prefactors of desorption were 1.5 decades off, mostly too high, which only just passes, but is no better than guessing one value for all. The 16 free-energy barriers to a first reaction on metals were 26% off, mostly too low, which misses (rev-vdW-DF2 was 26% off, mostly too low, and misses). The 14 free-energy barriers to a layer's decomposition on metals were 51% off, mostly too high, which misses, and is no better than guessing one value for all (rev-vdW-DF2 was 50% off, and misses). The worst was four times too high, in a perfect layer that left its fragments no free site, and 3 more layers gave no value. The 10 chances that a precursor reacts at a collision were 4.2 decades off, too high in 8, which misses, and is no better than guessing one value for all (rev-vdW-DF2 was 4.0 decades off, too high in 8, and misses). About half of those references are our estimates from the dose that saturates a face, whereas the calculation is for its best site. The 12 chances that H₂ or CH₄ reacts at a collision with a metal were 1.6 decades off, too high in 12, which passes (rev-vdW-DF2 was 1.0 decades off, too high in 10, and passes). The 43 full layers' densities were 27% off, which misses. On metals the outcome was right for 42 of 43 molecules that react on heating, and 18 of 27 that leave whole, which misses. Another 5 of its slowest cases hadn't ended. No rate was checked for a precursor of Mo, Ru or Hf, on a native oxide, or for any precursor on a layer. These are calculated steps on ideal slabs, and no forecast of whether or where a film grows, even where the methods agree. A rule that we built on such steps called 22 of 50 published cases of selective deposition rightly (44%), where always saying “no selectivity” gets 25."], "members": [{"member": "BuSH [butanethiol]", "note": "BuSH + Cl* → C₄H₉S* + HCl, up to 6.8 per nm². Its own record lists a doubt.", "r²SCAN+rVV10": 0.08, "rev-vdW-DF2": 0.07, "optB88-vdW": 0.0, "HSE06-D3(BJ)": 0.01, "ωB97M-V": 0.06}, {"member": "aniline", "note": "aniline + Cl* → C₆H₆N* + HCl, up to 3.4 per nm². Its own record lists a doubt.", "r²SCAN+rVV10": 0.35, "rev-vdW-DF2": 0.34, "optB88-vdW": 0.25, "HSE06-D3(BJ)": 0.32}], "agreement": {"margin": 0.03, "all methods": {"on_each_member's_sign": {"agree": 1, "disagree": 0, "too_close_to_tell": 1}, "on_each_pair's_order": {"agree": 1, "disagree": 0}}, "rev-vdW-DF2 against r²SCAN+rVV10": {"on_each_member's_sign": {"agree": 2, "disagree": 0}, "on_each_pair's_order": {"agree": 1, "disagree": 0}, "mean_difference": -0.01, "mean_absolute_difference_as_percent_of_the_mean_size": 4.7, "mean_absolute_difference_in_changes_between_members_as_percent_of_their_mean_size": 0.0}, "optB88-vdW against r²SCAN+rVV10": {"on_each_member's_sign": {"agree": 1, "disagree": 0, "too_close_to_tell": 1}, "on_each_pair's_order": {"agree": 1, "disagree": 0}, "mean_difference": -0.09, "mean_absolute_difference_as_percent_of_the_mean_size": 41.9, "mean_absolute_difference_in_changes_between_members_as_percent_of_their_mean_size": 7.4}, "HSE06-D3(BJ) against r²SCAN+rVV10": {"on_each_member's_sign": {"agree": 1, "disagree": 0, "too_close_to_tell": 1}, "on_each_pair's_order": {"agree": 1, "disagree": 0}, "mean_difference": -0.05, "mean_absolute_difference_as_percent_of_the_mean_size": 23.3, "mean_absolute_difference_in_changes_between_members_as_percent_of_their_mean_size": 14.8}}}, {"quantity": "the mean energy of adding a molecule, up to the full layer, in eV", "methods_and_checks": ["Plane-wave PAW DFT on slabs in the DFT code, with no zero-point terms. Learned potentials proposed the packings, r²SCAN+rVV10 relaxed them, and any other method is a single point on those. Each energy is that of its own equation, and the full layer is by our own criterion. A lower packing may exist. This method's transition states missed our check against measurements: r²SCAN+rVV10 put 18 of 19, mostly of small molecules on silicon and metals, lower against the gas than experiments do, and was off by 0.38 eV on average (76% of their mean size, or 3.7 decades in a rate at 250 °C), and rev-vdW-DF2 by 0.30 eV (59%). A second check judged r²SCAN+rVV10's mean errors by pass marks that we fixed beforehand. Its measurements are mostly of small molecules, and its desorptions mostly of weakly bound ones, near 200 K. The 55 free-energy barriers to desorption from metals were 22% off, mostly too high, which passes, but is no better than guessing one value for all (rev-vdW-DF2 was 30% off, mostly too low, and misses). Without Au and Ag r²SCAN+rVV10's error is 32%, which would miss. The 31 on bare oxides and graphite were 18% off, which passes (rev-vdW-DF2 was 29% off, and misses). The 20 prefactors of desorption were 1.5 decades off, mostly too high, which only just passes, but is no better than guessing one value for all. The 16 free-energy barriers to a first reaction on metals were 26% off, mostly too low, which misses (rev-vdW-DF2 was 26% off, mostly too low, and misses). The 14 free-energy barriers to a layer's decomposition on metals were 51% off, mostly too high, which misses, and is no better than guessing one value for all (rev-vdW-DF2 was 50% off, and misses). The worst was four times too high, in a perfect layer that left its fragments no free site, and 3 more layers gave no value. The 10 chances that a precursor reacts at a collision were 4.2 decades off, too high in 8, which misses, and is no better than guessing one value for all (rev-vdW-DF2 was 4.0 decades off, too high in 8, and misses). About half of those references are our estimates from the dose that saturates a face, whereas the calculation is for its best site. The 12 chances that H₂ or CH₄ reacts at a collision with a metal were 1.6 decades off, too high in 12, which passes (rev-vdW-DF2 was 1.0 decades off, too high in 10, and passes). The 43 full layers' densities were 27% off, which misses. On metals the outcome was right for 42 of 43 molecules that react on heating, and 18 of 27 that leave whole, which misses. Another 5 of its slowest cases hadn't ended. No rate was checked for a precursor of Mo, Ru or Hf, on a native oxide, or for any precursor on a layer. These are calculated steps on ideal slabs, and no forecast of whether or where a film grows, even where the methods agree. A rule that we built on such steps called 22 of 50 published cases of selective deposition rightly (44%), where always saying “no selectivity” gets 25."], "members": [{"member": "BuSH [butanethiol]", "note": "BuSH + Cl* → C₄H₉S* + HCl, up to 6.8 per nm². Its own record lists a doubt.", "r²SCAN+rVV10": 0.16, "rev-vdW-DF2": 0.16, "optB88-vdW": 0.04, "HSE06-D3(BJ)": 0.1, "ωB97M-V": 0.09}, {"member": "aniline", "note": "aniline + Cl* → C₆H₆N* + HCl, up to 3.4 per nm². Its own record lists a doubt.", "r²SCAN+rVV10": 0.17, "rev-vdW-DF2": 0.16, "optB88-vdW": 0.04, "HSE06-D3(BJ)": 0.13}], "agreement": {"margin": 0.03, "all methods": {"on_each_member's_sign": {"agree": 2, "disagree": 0}, "on_each_pair's_order": {"agree": 0, "disagree": 0, "too_close_to_tell": 1}}, "rev-vdW-DF2 against r²SCAN+rVV10": {"on_each_member's_sign": {"agree": 2, "disagree": 0}, "on_each_pair's_order": {"agree": 0, "disagree": 0, "too_close_to_tell": 1}, "mean_difference": -0.005, "mean_absolute_difference_as_percent_of_the_mean_size": 3.0, "mean_absolute_difference_in_changes_between_members_as_percent_of_their_mean_size": null}, "optB88-vdW against r²SCAN+rVV10": {"on_each_member's_sign": {"agree": 2, "disagree": 0}, "on_each_pair's_order": {"agree": 0, "disagree": 0, "too_close_to_tell": 1}, "mean_difference": -0.125, "mean_absolute_difference_as_percent_of_the_mean_size": 75.8, "mean_absolute_difference_in_changes_between_members_as_percent_of_their_mean_size": null}, "HSE06-D3(BJ) against r²SCAN+rVV10": {"on_each_member's_sign": {"agree": 2, "disagree": 0}, "on_each_pair's_order": {"agree": 0, "disagree": 0, "too_close_to_tell": 1}, "mean_difference": -0.05, "mean_absolute_difference_as_percent_of_the_mean_size": 30.3, "mean_absolute_difference_in_changes_between_members_as_percent_of_their_mean_size": null}}}]}